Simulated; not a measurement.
{"formula": "NaBiCr2O8", "space_group": "I-4m2", "property": "elastic stiffness", "method": {"name": "r²SCAN, from the stresses under strains of about 1% with the atoms relaxed, at 0 K", "program": "dft", "known_error": "In our tests of r²SCAN on semiconductors and insulators without moments, the bulk modulus was typically 6% from the measured one (167 crystals), and the shear modulus 4%, mostly too high (57)."}, "notes": ["The constants are the independent ones, in Voigt's notation, with x along a and y in the plane of a and b.", "The first three moduli are a polycrystal's, as Hill's means of Reuss's and Voigt's bounds, and they give the sound speeds and the Debye temperature. The hydrostatic bulk modulus is a single crystal's, in the limit of zero pressure. The minimum conductivity is Cahill's estimate of what vibrations alone would carry in the same solid fully disordered, at high temperature, and isn't the crystal's.", "An elastically stable crystal can still have unstable vibrations.", "The values leave out spin–orbit coupling.", "The remaining notes are on the crystal's structure and ground state.", "With spin–orbit coupling a gap in r²SCAN is usually too narrow, so it needn't be nearer the real one than the gap without."], "caution": "Some of these results are doubtful; see the notes after them.", "structure": {"cell": {"a": 7.255, "c": 6.282}, "sites": [["Na", "2a", 0, 0, 0], ["Bi", "2c", 0, 0.5, 0.25], ["Cr", "2b", 0, 0, 0.5], ["Cr", "2d", 0, 0.5, 0.75], ["O", "8i", 0.1821, 0, 0.6547], ["O", "8i", 0.3226, 0, 0.0868]], "relaxed_in": "r²SCAN", "starting_structure": "a calculated one, made by putting other elements into a structure from the Materials Project or the Crystallography Open Database and relaxing it with the learned potential PET-OMat"}, "values": {"bulk_modulus_GPa": 77.8, "shear_modulus_GPa": 26.6, "young_modulus_GPa": 71.6, "poisson_ratio": 0.35, "elastically_stable": true, "elastic_constants_GPa": {"C11": 136, "C12": 25.1, "C13": 49.3, "C33": 203, "C44": 26.8, "C66": 5.9}, "density_g_per_cm3": 4.66, "hydrostatic_bulk_modulus_GPa": 75.3, "bulk_modulus_bounds_GPa": [75.3, 80.3], "shear_modulus_bounds_GPa": [17.8, 35.4], "universal_anisotropy_index": 5.0, "bulk_over_shear_modulus": 2.93, "young_moduli_along_x_y_z_GPa": [123, 123, 173], "linear_compressibilities_along_x_y_z_per_TPa": [5.51, 5.51, 2.25], "longitudinal_sound_speed_km_per_s": 4.93, "transverse_sound_speed_km_per_s": 2.39, "mean_sound_speed_km_per_s": 2.68, "debye_temperature_K": 333, "minimum_lattice_thermal_conductivity_W_per_m_K": 0.94}, "ground_state": {"method": "r²SCAN", "program": "dft", "energy_above_hull_meV_per_atom": 0, "magnetic_order": "none"}, "notes_on_the_results": {"notes": ["The crystal is so anisotropic that its polycrystal's shear modulus, and what follows from that, is only a rough guide.", "The remaining notes are on the crystal's structure and ground state.", "Without spin–orbit coupling, a wide gap in r²SCAN of an oxide of Bi is typically within about 10% of the measured edge of absorption."]}, "run_times": {"this_property": ["r²SCAN relaxation in a fixed cell for the elastic constants, 4 runs (12 atoms, 5×5×5 k-mesh): from 10 s (4 steps) to 16 s (8 steps) on 16 vCPUs, summing to 56 s.", "r²SCAN relaxation in a fixed cell for the elastic constants (12 atoms, 5×5×5 k-mesh, 2 steps): 20 s on 4 vCPUs (Intel Xeon).", "Together these used 16 vCPU-minutes."]}}